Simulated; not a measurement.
{"formula": "Y2ZrPt9", "space_group": "P4/mmm", "property": "Bader charges", "method": {"name": "r²SCAN, with Bader's analysis of the density", "program": "our DFT code", "known_error": "In our tests on over 100 crystals, our DFT code's and VASP's mean charges of an element differed by 0.01 e in the median, and by about 0.3 e at most, in perchlorates, where our DFT code's match a calculation with all the electrons."}, "notes": ["Sites are numbered by element in the order of the structure's list, and are given only where an element's atoms differ by 0.05 e or more.", "A Bader charge is not an oxidation state: in a salt it's usually smaller, and in an alloy it also counts how the atoms share the space.", "Our own script averages the atoms' charges, and gives any maximum of the density on a bond between two like atoms of a non-metal or metalloid to those atoms.", "Electrons between the atoms, as in an electride, count as an atom's unless the density has a maximum there.", "The values leave out spin–orbit coupling."], "values": {"mean_charges_e": {"Y": 1.8, "Zr": 1.96, "Pt": -0.62}, "charges_of_unlike_sites_e": {"Pt1": -0.57, "Pt2": -0.61, "Pt3": -0.64, "Pt4": -0.62}, "mean_basin_volumes_Å3": {"Y": 12.2, "Zr": 11.4, "Pt": 18.5}}, "structure": {"cell": {"a": 4.071, "c": 12.217}, "sites": [["Y", "2g", 0, 0, 0.3325], ["Zr", "1a", 0, 0, 0], ["Pt", "1c", 0.5, 0.5, 0], ["Pt", "2e", 0, 0.5, 0.5], ["Pt", "2h", 0.5, 0.5, 0.3296], ["Pt", "4i", 0, 0.5, 0.1595]], "relaxed_in": "r²SCAN", "starting_structure": "a calculated one from the Alexandria database"}, "ground_state": {"method": "r²SCAN", "program": "our DFT code", "energy_above_hull_meV_per_atom": 0, "magnetic_order": "none"}, "run_times": {"this_property": ["Our DFT code, r²SCAN single point with Bader charges (12 atoms, 432 k-points): 28 s on 4 vCPUs (AMD EPYC)."]}}